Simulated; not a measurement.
{"formula": "Bi2RuO5", "space_group": "P2_1/c", "property": "band gap and magnetic moments under pressure", "method": {"name": "r²SCAN, from cells of slightly less and more volume with the shape and atoms relaxed, at 0 K", "program": "dft", "known_error": "In our tests of r²SCAN on nine mostly stiff crystals without moments, the gap's dE/d ln V was on average 1.0 eV from the measured one and its dE/dP 7 meV per GPa, though a soft crystal's error per GPa can be many times that, and those tests say nothing of a magnet's slopes."}, "notes": ["The slopes leave out spin–orbit coupling, which can change them.", "The remaining notes are on the crystal's structure and ground state.", "The magnetic orders were compared without spin–orbit coupling, which is strong on Ru, and can change which is lowest.", "r²SCAN can choose the wrong magnetic order, or give one to a crystal that really has none."], "caution": "Some of these results are doubtful; see the notes after them.", "values": {"gap_slope_with_pressure_meV_per_GPa": -12.9, "gap_slope_with_log_volume_eV": 0.95, "least_direct_gap_slope_with_log_volume_eV": 1.05, "log_moment_slope_with_log_volume": 0.45, "hydrostatic_bulk_modulus_GPa": 73.6}, "structure": {"cell": {"a": 3.893, "b": 15.271, "c": 7.948, "beta": 93.95}, "sites": [["Bi", "4e", 0.1831, 0.2454, 0.3205], ["Bi", "4e", 0.2488, 0.5758, 0.8661], ["Ru", "4e", 0.2404, 0.5672, 0.4175], ["O", "4e", 0.1432, 0.172, 0.5808], ["O", "4e", 0.205, 0.5013, 0.212], ["O", "4e", 0.242, 0.6422, 0.6289], ["O", "4e", 0.2569, 0.0458, 0.063], ["O", "4e", 0.2714, 0.6774, 0.2822]], "relaxed_in": "r²SCAN", "starting_structure": "a calculated one from the Alexandria database"}, "ground_state": {"method": "r²SCAN", "program": "dft", "energy_above_hull_meV_per_atom": 97, "band_gap_eV": 0.29, "band_gap_with_spin_orbit_eV": 0.26, "magnetic_order": "antiferromagnetic"}, "notes_on_the_results": {"notes": ["With 1% less and more volume (steps of 0.01 in ln V), and the shape and atoms relaxed, in the same magnetic order, the pressure changes by +0.77 and −0.70 GPa, which is a bulk modulus of 73.6 GPa. Each 1% of volume changes a by 0.26%, b by 0.28% and c by 0.45%, and the angles too.", "The r²SCAN gap changes by −9 meV when squeezed and by +10 meV when stretched, so dE/d ln V is 0.95 eV and dE/dP is −12.9 meV per GPa.", "The least direct gap changes by −11 meV when squeezed and by +11 meV when stretched, so its dE/d ln V is 1.05 eV and its dE/dP is −14.3 meV per GPa.", "The integral of the spin density's size, which is 0.23 μB per atom, changes by −0.46% when squeezed and by +0.45% when stretched, so d ln m/d ln V is 0.45.", "A slope of under 1 eV in the volume is within the method's error, so even its sign is unsure.", "The remaining notes are on the crystal's structure and ground state.", "The crystal's relaxation began in space group Pnma with 32 atoms in the primitive cell, and didn't keep that symmetry.", "The ground state's band edges weren't searched for again with spin–orbit coupling, so its gap with that may be too wide.", "Without a U, the gap in r²SCAN of a compound with moments on an open d shell can be several times too narrow."]}, "run_times": {"this_property": ["r²SCAN relaxation in a fixed cell, 9 runs (64 atoms, 48 k-points, spin-polarised): from 5.7 min (5 steps) to 11 min (8 steps) on 16 vCPUs (AMD EPYC), summing to 71 min.", "r²SCAN single point with band energies, 3 runs (64 atoms, 48 k-points, bands at 88 k-points, spin-polarised): 2.2 to 2.7 min each on 16 vCPUs (AMD EPYC), summing to 7.4 min.", "Together these used 21 vCPU-hours."]}}